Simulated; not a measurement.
{"formula": "FeCO3", "space_group": "C2/c", "property": "a calculation that gave no result", "of": {"calculation": "spin-polarised G₀W₀", "settings": {"start": "r²SCAN"}}, "method": {"name": "spin-polarised G₀W₀, for the crystal as relaxed in r²SCAN+U (U = 2.5 eV on Fe)", "program": "VASP 6.6.1"}, "notes": ["The remaining notes are on the crystal's structure and ground state.", "In our tests on oxides, the gap in r²SCAN with a U missed measured ones by 0.5 eV on average, and was about as often too wide as too narrow.", "r²SCAN+U can choose the wrong magnetic order, or give one to a crystal that really has none.", "With a U, an order of the d orbitals can distort a crystal far more than it really does."], "structure": {"cell": {"a": 8.058, "b": 4.747, "c": 5.788, "beta": 117.78}, "sites": [["Fe", "4c", 0.25, 0.25, 0], ["C", "4e", 0, 0.2476, 0.25], ["O", "4e", 0, 0.9765, 0.25], ["O", "8f", 0.1376, 0.3827, 0.2484]], "relaxed_in": "r²SCAN+U (U = 2.5 eV on Fe)", "starting_structure": "a measured one from the Crystallography Open Database"}, "ground_state": {"method": "r²SCAN+U", "program": "our DFT code", "energy_above_hull_meV_per_atom": 0, "magnetic_order": "antiferromagnetic"}, "notes_on_the_results": {"notes": ["In VASP the d electrons didn't stay in the orbitals that they fill in the ground state.", "The remaining notes are on the crystal's structure and ground state.", "The crystal's relaxation began in space group R-3c with 10 atoms in the primitive cell, and didn't keep that symmetry."]}, "run_times": {"this_calculation": ["VASP, G₀W₀@r²SCAN quasiparticle energies with ground states in r²SCAN+U and r²SCAN, 2 runs (10 atoms, 256 bands, 100 eV screening cutoff, spin-polarised): 5.3 min (2×2×2 k-mesh) and 11 min (12 k-points) on 16 vCPUs (AMD EPYC)."]}}